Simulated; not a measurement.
{"formula": "Sc6RhSn2", "space_group": "P-62m", "property": "orbital make-up of the electronic states", "method": {"name": "r²SCAN, with Löwdin's projections of the states", "program": "our DFT code", "known_error": "In our tests on 61 crystals, our DFT code and VASP agreed within 0.05 eV on a centre and 1 point on a share nine times in ten, but another choice of orbitals often changes a share by 10 to 60% of itself, and typically moves a centre by 0.1 eV, or by 0.3 for an early metal's d and 0.7 for a metal's p."}, "notes": ["Our DFT code projects the states on free atoms' orbitals, made orthogonal by Löwdin's method, and our own script averages over energy, so counts and shares are approximate.", "A shell's centre is the mean energy of the middle 80% of its filled states, over all its element's atoms, and its marks are the means around their 10% and 90% points. Its count includes its share of the bonds, so a formally empty shell has one too.", "Energies are from the Fermi level, and states are counted down to −12 eV, or −17 for Sc 3d, Sn 5s and Sn 5p. A shell may have gaps between its marks, so its centre is a mean and needn't be a level. Weight in a distant band can pull a mark far out, and the centre too.", "Densities of states are of both spins, and are converged to about 5%, except beside narrow peaks and in dips. Those at the Fermi level are averaged over about 0.1 eV, so beside a steep edge they take in its tail.", "The rest of the states lies in shells that aren't named, such as most elements' outer s, or in no orbital, as between the atoms. Most metals' empty p shells aren't projected on, so their neighbours' counts and shares take in part of that weight.", "The d shell of Sc is wide enough to take in part of the neighbours' states, so its weight in the filled states and at the Fermi level can be too high.", "These states are calculated without spin–orbit coupling, which would split Sn 5p.", "The remaining notes are on the crystal's structure and ground state.", "r²SCAN can give a metal moments that are too large, or that the real one lacks, and can choose the wrong order."], "values": {"filled_shells": {"Sc 3d": {"electrons_per_atom": 1.8, "centre_eV": -1.54, "lower_mark_eV": -3.8, "upper_mark_eV": -0.2}, "Rh 4d": {"electrons_per_atom": 8.4, "centre_eV": -2.88, "lower_mark_eV": -3.5, "upper_mark_eV": -2.1}, "Sn 5s": {"electrons_per_atom": 1.4, "centre_eV": -7.79, "lower_mark_eV": -8.7, "upper_mark_eV": -5.0}, "Sn 5p": {"electrons_per_atom": 3.4, "centre_eV": -2.52, "lower_mark_eV": -4.2, "upper_mark_eV": -1.0}}, "states_at_the_fermi_level_per_eV_per_atom": 0.65, "mean_states_per_eV_per_atom_in_ranges_from_the_fermi_level": {"−1.5 to 0 eV": 0.65, "−0.3 to 0 eV": 0.65, "0 to 0.3 eV": 0.79, "0 to 1.5 eV": 0.98}, "shares_at_the_fermi_level_percent": {"Sc 3d": 78, "Sn 5p": 8, "Rh 4d": 3, "the rest": 11}, "states_at_the_fermi_level_per_eV_per_atom_of_its_element": {"Sc 3d": 0.75, "Rh 4d": 0.2, "Sn 5s": 0.011, "Sn 5p": 0.24}}, "structure": {"cell": {"a": 7.99, "c": 3.654}, "sites": [["Sc", "3f", 0.3936, 0, 0], ["Sc", "3g", 0.757, 0, 0.5], ["Rh", "1a", 0, 0, 0], ["Sn", "2d", "1/3", "2/3", 0.5]], "relaxed_in": "r²SCAN", "starting_structure": "a calculated one from the Alexandria database"}, "ground_state": {"method": "r²SCAN", "program": "our DFT code", "energy_above_hull_meV_per_atom": 32, "magnetic_order": "ferromagnetic"}, "notes_on_the_results": {"notes": ["Within 1.5 eV of the Fermi level the density of states, per eV and atom and averaged over about 0.1 eV, is highest (1.38) at +0.45 eV. Within 1.5 eV of the Fermi level it is lowest (0.24) at −1.35 eV."]}, "run_times": {"this_property": ["Our DFT code, r²SCAN single point with density of states (9 atoms, 250 k-points, 1,800-point k-mesh for the density of states, spin-polarised): 61 s on 16 vCPUs (AMD EPYC)."]}}